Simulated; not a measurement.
{"material": "amorphous Al₆₁Nb₃₉ oxide", "family": "amorphous high-κ oxides", "design": {"base": "Al", "second": "Nb", "second_percent": 39, "third": null, "third_percent": 0, "fourth": null, "fourth_percent": 0, "nitrogen": 0}, "nominal_atomic_percent": {"Al": 21.11, "Nb": 13.49, "O": 65.4}, "method": "One cell of this glass, which learned potentials quenched from the melt and DFT then relaxed. One cell's values scatter about the glass's. Springs kept the hot anions from pairing. So fast a quench leaves more disorder than a real glass has, and the composition may really crystallise or unmix. VASP then calculated the cells in r²SCAN+rVV10 at one k-point, without spin. A cell counts as relaxed if no force is over 0.15 eV/Å. A learned potential proposes how the ions follow a strain or a field, and directions in which it slides are pinned. That can leave one cell's modulus a fifth too high. The moduli are Voigt's averages, an upper bound. Neighbours are counted within 1.32 times the cation's usual distance to its three nearest anions, and their means are over the cations. The mean bond length averages each kind of bond's median. The formation energy is from the elements' crystals and molecules, whose runs had their own cutoff and k-meshes, with no correction. The electrons' responses are plain r²SCAN's. The spectrum is of independent electrons on a finer mesh, with the empty bands raised by HSE06's shift. Tauc's line is fitted where α is 30,000 to 200,000 per cm, and no gap is given where it ends well below the cells' lowest transitions. The index is at 633 nm, from ε∞ in a finite field, with that spectrum's dispersion.", "check_against_measurements": {"summary": "Against measurements on dense films and bulk glasses of oxides and oxynitrides, this method's mean error, and its root-mean-square error in a change, were: density 1% low and 5% (45 cases); Young's modulus 18% low and 21% (29 cases); index 1% high and 3% (34 cases); dielectric constant κ 3% low and 37% (76 cases); Tauc gap 13% low and 23% (31 cases, and 1 with no value). Over amorphous materials of all sorts, they were 1% high and 2% for 50 bond lengths, and 1% high and 13% for 53 coordination numbers. No formation energy or thermal conductivity was compared.", "properties": {"density": {"bar": "met", "least_change_taken_as_resolved": "12%"}, "Young's modulus": {"bar": "missed, with an error in a change of 21% (23% among films), against a bar of 11% and 64% for predicting no change", "least_change_taken_as_resolved": "26%"}, "refractive index": {"bar": "missed, with an error in a change of 4.1% among films, against a bar of 3.5% and 19% for predicting no change", "least_change_taken_as_resolved": "7%"}, "dielectric constant κ": {"bar": "missed, with an error in a change of 37% (45% among films), against a bar of 15% and 90% for predicting no change", "least_change_taken_as_resolved": "57%"}, "Tauc gap": {"bar": "missed, with an error in a change of 23%, against a bar of 9% and 39% for predicting no change", "least_change_taken_as_resolved": "26%"}, "mean bond length": {"bar": "missed, with an error in a change of 2.7% among films, against a bar of 2% and 22% for predicting no change", "least_change_taken_as_resolved": "4%"}, "mean coordination number": {"bar": "missed, with an error in a change of 13% (15% among films), against a bar of 10% and 69% for predicting no change", "least_change_taken_as_resolved": "17%"}}}, "atoms_in_the_cell": {"Al": 21, "Nb": 13, "O": 64}, "density_g_per_cm3": 3.829, "youngs_modulus_gpa": 124.724, "mean_coordination": 5.176, "mean_bond_length_angstrom": 1.901, "formation_energy_ev_per_atom": -3.045, "static_dielectric_constant": 12.258, "refractive_index": 1.904, "tauc_gap_ev": 4.214, "bulk_modulus_gpa": 107.095, "shear_modulus_gpa": 47.754, "electronic_dielectric_constant": 3.494, "hse06_gap_between_levels_at_gamma_ev": 3.176, "failures": [], "structure_from_the_learned_potential": {"cubic_cell_side_angstrom": 10.707, "positions_angstrom": {"Al": [[0.264, 2.358, 4.037], [2.24, 6.952, 5.807], [6.903, 4.848, 0.185], [2.57, 9.462, 0.134], [5.244, 2.608, 1.969], [7.823, 0.196, 0.365], [6.512, 2.363, 9.813], [5.567, 1.073, 6.74], [0.251, 5.179, 4.025], [7.035, 7.81, 10.233], [9.882, 8.522, 10.365], [9.9, 10.125, 4.899], [0.049, 4.677, 6.798], [8.425, 4.35, 4.719], [5.162, 10.187, 0.566], [2.574, 3.799, 2.62], [6.416, 7.544, 7.091], [10.397, 0.552, 1.29], [2.431, 0.782, 2.096], [7.551, 8.231, 4.416], [9.127, 7.575, 7.367]], "Nb": [[4.042, 6.484, 1.002], [4.308, 8.777, 3.802], [3.244, 3.525, 5.938], [7.649, 1.169, 3.826], [0.717, 9.577, 7.534], [1.173, 8.319, 2.592], [3.878, 5.946, 7.988], [9.245, 6.525, 1.904], [2.622, 0.378, 5.39], [6.456, 4.028, 7.357], [9.986, 1.924, 9.143], [3.73, 9.419, 8.115], [5.215, 5.328, 4.243]], "O": [[7.959, 2.967, 3.759], [6.972, 5.537, 4.606], [3.827, 6.029, 5.781], [3.43, 2.335, 2.144], [8.19, 9.862, 4.366], [5.898, 3.4, 0.503], [9.984, 8.941, 6.358], [2.519, 0.121, 7.396], [2.76, 10.377, 3.487], [1.898, 9.317, 9.227], [7.425, 7.9, 8.502], [9.49, 10.189, 10.701], [6.067, 0.941, 0.112], [4.222, 9.941, 5.388], [1.19, 9.96, 1.263], [6.076, 1.301, 2.78], [10.246, 8.367, 8.659], [3.763, 6.271, 9.843], [2.169, 6.306, 7.657], [7.081, 4.147, 9.252], [7.833, 7.662, 6.068], [4.268, 9.144, 9.992], [3.246, 4.283, 4.178], [7.946, 3.877, 6.407], [4.099, 4.091, 7.816], [6.794, 9.376, 0.26], [5.989, 5.864, 7.468], [10.666, 9.176, 3.574], [9.686, 5.958, 7.28], [10.271, 3.434, 8.199], [1.946, 2.104, 4.842], [6.037, 2.202, 8.057], [0.198, 1.798, 0.009], [0.009, 7.773, 1.018], [10.586, 0.514, 8.066], [0.535, 6.515, 2.81], [0.845, 10.528, 5.643], [3.456, 0.155, 0.774], [2.212, 8.537, 6.721], [6.032, 6.446, 0.281], [8.368, 5.067, 1.102], [10.225, 3.817, 5.176], [4.69, 7.86, 7.54], [5.414, 4.146, 2.867], [5.801, 8.085, 4.743], [5.044, 9.409, 2.273], [0.764, 1.328, 2.545], [9.695, 1.156, 4.485], [4.003, 1.715, 6.121], [4.637, 6.759, 2.893], [5.319, 3.872, 5.692], [0.898, 5.934, 5.442], [8.641, 0.757, 1.891], [0.887, 3.828, 3.048], [2.525, 7.849, 4.083], [2.827, 7.963, 1.204], [8.183, 1.631, 9.797], [6.756, 1.082, 5.501], [3.067, 5.029, 1.431], [1.701, 3.845, 6.79], [8.61, 7.377, 0.084], [9.267, 5.418, 3.559], [5.204, 10.459, 7.838], [8.099, 7.608, 2.831]]}}, "structure_relaxed_by_dft": {"cubic_cell_side_angstrom": 10.666, "positions_angstrom": {"Al": [[0.256, 2.348, 4.039], [2.247, 6.902, 5.806], [6.895, 4.908, 0.133], [2.559, 9.388, 0.137], [5.251, 2.457, 1.825], [7.798, 0.251, 0.401], [6.454, 2.424, 9.795], [5.545, 1.068, 6.766], [0.271, 5.166, 3.985], [6.991, 7.865, 10.078], [9.839, 8.534, 10.32], [9.833, 10.083, 4.899], [0.037, 4.662, 6.778], [8.4, 4.344, 4.662], [5.124, 10.157, 0.579], [2.574, 3.743, 2.579], [6.363, 7.525, 6.851], [10.346, 0.568, 1.315], [2.402, 0.738, 2.084], [7.538, 8.157, 4.375], [9.071, 7.543, 7.342]], "Nb": [[4.053, 6.473, 1.008], [4.314, 8.725, 3.813], [3.231, 3.512, 5.926], [7.604, 1.17, 3.874], [0.703, 9.55, 7.5], [1.176, 8.294, 2.603], [3.891, 5.905, 7.969], [9.207, 6.523, 1.869], [2.619, 0.365, 5.382], [6.454, 4.017, 7.298], [9.913, 1.91, 9.147], [3.704, 9.353, 8.09], [5.191, 5.195, 4.157]], "O": [[7.954, 2.96, 3.711], [6.938, 5.476, 4.518], [3.795, 5.909, 5.769], [3.406, 2.279, 2.082], [8.127, 9.808, 4.349], [5.83, 3.513, 0.457], [9.893, 8.943, 6.359], [2.513, 0.13, 7.379], [2.734, 10.258, 3.461], [1.896, 9.272, 9.192], [7.362, 7.918, 8.332], [9.461, 10.205, 10.66], [5.936, 1.099, 0.34], [4.248, 9.921, 5.373], [1.181, 9.934, 1.26], [5.996, 1.275, 2.912], [10.213, 8.355, 8.626], [3.747, 6.214, 9.829], [2.184, 6.293, 7.64], [7.099, 4.17, 9.185], [7.898, 7.488, 5.955], [4.258, 9.044, 9.98], [3.237, 4.218, 4.138], [7.951, 3.89, 6.358], [4.096, 4.048, 7.789], [6.754, 9.461, 0.133], [5.964, 5.849, 7.359], [10.605, 9.107, 3.597], [9.704, 5.946, 7.348], [10.206, 3.393, 8.184], [1.942, 2.083, 4.835], [5.997, 2.213, 8.065], [0.174, 1.841, 0.048], [10.665, 7.781, 1.011], [10.548, 0.515, 8.074], [0.573, 6.478, 2.754], [0.838, 10.479, 5.62], [3.436, 0.12, 0.77], [2.212, 8.513, 6.674], [6.027, 6.502, 0.233], [8.363, 5.065, 1.059], [10.195, 3.814, 5.138], [4.662, 7.818, 7.489], [5.389, 3.999, 2.82], [5.795, 8.042, 4.896], [5.074, 9.353, 2.282], [0.753, 1.297, 2.576], [9.652, 1.157, 4.528], [3.988, 1.695, 6.127], [4.686, 6.739, 2.904], [5.324, 3.792, 5.651], [0.88, 5.933, 5.412], [8.6, 0.76, 1.928], [0.889, 3.798, 3.022], [2.559, 7.783, 4.088], [2.82, 7.935, 1.24], [8.078, 1.62, 9.803], [6.796, 1.099, 5.596], [3.08, 5.031, 1.463], [1.686, 3.841, 6.777], [8.545, 7.409, 0.032], [9.246, 5.444, 3.53], [5.161, 10.429, 7.87], [8.018, 7.596, 2.759]]}}, "run_times": ["melt and quench on the learned potential PET-MAD-S 1.6 (with VASP's single points, to correct its pressure), 6 runs (98 to 104 atoms): 7,409 to 9,032 s each on 4 vCPUs (AMD EPYC).", "r²SCAN+rVV10 relaxation in VASP, 6 runs (98 to 104 atoms): 248 to 656 s each on 16 vCPUs (AMD EPYC, Intel Xeon).", "r²SCAN response to a field in VASP, 4 runs (98 to 99 atoms): 1,070 to 2,228 s each on 16 vCPUs (AMD EPYC, Intel Xeon).", "r²SCAN+rVV10 force constants in VASP, 4 runs (98 to 99 atoms): 491 to 949 s each on 16 vCPUs (AMD EPYC, Intel Xeon).", "r²SCAN+rVV10 elastic constants in VASP, 6 runs (98 to 104 atoms): 669 to 1,033 s each on 16 vCPUs (AMD EPYC, Intel Xeon).", "HSE06 levels in VASP, 4 runs (98 to 99 atoms): 130 to 187 s each on 16 vCPUs (AMD EPYC, Intel Xeon).", "r²SCAN optical spectrum in VASP, 4 runs (98 to 99 atoms): 419 to 982 s each on 16 vCPUs (AMD EPYC, Intel Xeon)."]}